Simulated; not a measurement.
{"formula": "SbTeCl", "space_group": "P6_3mc", "property": "refractive index and optical absorption", "method": {"name": "r²SCAN+rVV10 by independent particles, moved to HSE06's gap, without excitons, local fields, phonons or spin–orbit coupling", "program": "dft", "known_error": "In our tests on 54 crystals with direct gaps over 1.2 eV, it missed the refractive index measured below the gap by 3% on average, while Abbe numbers were about a quarter too high, and absorption near the edge was often only half the measured."}, "notes": ["Local fields would lower the index and the absorption most for light polarised perpendicular to its layers. In our tests on four layered semiconductors, that index less the one within the layers was 0.2 to 0.6 too high, so a large birefringence may be half the real one, and a small one many times too small or of the wrong sign. If p, d or f levels of Sb and Te form a band edge, spin–orbit coupling mixes them, which can brighten a weak or forbidden transition, though not one that parity forbids, and can shrink the spread between polarisations.", "The onsets share the error of HSE06's gap. In our tests on 150 semiconductors to which it gave 1 to 4 eV, HSE06 missed the measured gap by 0.3 eV on average, and was up to about 1 eV too narrow in ionic ones.", "The remaining notes are on the crystal's structure and ground state.", "The gap in r²SCAN+rVV10 is typically 20 to 30% too narrow, by our tests.", "With spin–orbit coupling a gap in r²SCAN+rVV10 is usually too narrow, so it needn't be nearer the real one than the gap without."], "caution": "Some of these results are doubtful; see the notes after them.", "values": {"refractive_index_at_long_wavelengths": 3.17, "electronic_permittivity": 10.1, "refractive_index_at_589_nm": 3.89, "refractive_index_at_589_nm_by_polarisation": {"across c": 4.11, "along c": 3.43}, "birefringence_at_long_wavelengths": 0.346, "birefringence_at_589_nm": 0.674, "abbe_number": null, "onset_of_direct_absorption_at_1_per_μm_eV": 1.97, "onset_above_band_gap_eV": 0.5, "onset_of_direct_absorption_at_10_per_μm_eV": 2.4, "direct_absorption_at_589_nm_per_μm": 1.8, "efficiency_of_an_ideal_solar_cell_0.5_μm_thick_by_direct_absorption_percent": 21.5}, "structure": {"cell": {"a": 4.148, "c": 12.564}, "sites": [["Sb", "2b", "1/3", "2/3", 0], ["Te", "2b", "1/3", "2/3", 0.3634], ["Cl", "2a", 0, 0, 0.1337]], "relaxed_in": "r²SCAN+rVV10", "starting_structure": "a calculated one from the Alexandria database"}, "ground_state": {"method": "r²SCAN+rVV10", "program": "dft", "energy_above_hull_meV_per_atom": 4, "magnetic_order": "none"}, "notes_on_the_results": {"notes": ["Every transition is moved up by 0.31 eV, which makes the least direct gap 1.47 eV, as in HSE06. That is also its band gap.", "The transition across r²SCAN+rVV10's least direct gap, at Γ, is weak: its Kane energy 2|p|²/m is 0.76 eV, as a mean over polarisations (0.00 across c and 2.3 along c). The first transition at that point whose mean Kane energy is 1 eV or more lies 0.84 eV higher.", "Direct absorption that is under 1 per μm, but can still matter in a thick piece, begins at the least direct gap of 1.47 eV.", "Some polarisation reaches 1 per μm at 1.56 eV, and at 2.13 eV all of them do, a spread of 0.57 eV. By axis, it is first reached at 2.13 eV across c and 1.56 eV along c.", "Up to 8 eV, the mean ε₂, smoothed by 0.1 eV, has peaks of 19 at 3.5 eV and 19 at 4.5 eV.", "Light of 589 nm lies above the direct gap, so the index there is the real part of a complex one, which we haven't tested and which can change fast with the wavelength. The mean index rises by 0.6859 from 656 to 486 nm, for an Abbe number of 4.2, which doesn't count, since the crystal absorbs at or near those wavelengths.", "Sunlight (AM1.5G) offers 30.2 mA/cm² above the band gap of 1.47 eV, of which a film 500 nm thick on a mirror, with no reflection at its front, absorbs 20.2. With only the radiative loss of a perfect absorber with that gap, a film's efficiency would be 21.5%.", "Spin–orbit coupling, which is left out, narrows the least direct gap by 0.25 eV, and may move the onsets by as much. The absorption at 589 nm could then be much stronger. A solar cell's efficiency could be far from this one."]}, "run_times": {"this_property": ["HSE06 single point with band energies (6 atoms, 147 k-points, bands at 2 k-points): 61 s on 16 vCPUs (Intel Xeon).", "r²SCAN+rVV10 single point with independent-particle optics (6 atoms, 147 k-points, 72 bands, k·p interpolation between the k-points): 27 s on 4 vCPUs (Intel Xeon).", "r²SCAN+rVV10 single point with independent-particle optics (6 atoms, 147 k-points, 1 k-point for the optics, 11 empty bands): 22 s on 4 vCPUs (Intel Xeon).", "Together these used 20 vCPU-minutes."]}}